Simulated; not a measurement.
{"material": "amorphous B₀.₆Lu₀.₄O₁.₀₉N₀.₂₇ on SiGe", "family": "amorphous insulators on silicon, germanium and other cubic channels", "design": {"channel": "SiGe", "host": "B", "guest": "Lu", "share": 0.4, "nitrogen": 0.2}, "what": "one periodic stack of amorphous B₀.₆Lu₀.₄O₁.₀₉N₀.₂₇ and SiGe(001), with two interfaces", "formula": "Lu24B36Ge44N20O76Si44", "method": "A stack is periodic, with two abrupt interfaces on SiGe(001), and has no native oxide, interlayer, hydrogen or fixed charge. The insulator has just enough extra anions to take the electrons of the faces' cut bonds. The channel is an unstrained, ordered cell of eight atoms, and not a random alloy. The insulator was melted and quenched between the faces by the learned potential PET-MAD, with every mass set to 25 u, under restraints that keep the channel whole, its back bonds free of anions, the anions apart and the film unpolarised. Then r²SCAN relaxed it for up to about eight steps at one k-point, with the channel's inner planes held, and lined up the two sides by the potentials at their atoms. The insulator's edges are medians over 6 cells of the glass alone, which PET-MAD quenched and r²SCAN relaxed. They are from PBE0 with 1/ε∞ of exact exchange, in one snapshot of PET-MAD's zero-point and 300 K vibrations. The channel's edges are HSE06's at r²SCAN's lattice, with the valence edge raised as spin–orbit coupling raises r²SCAN's. The code is our DFT code, but for the channel's lattice and spin–orbit shift and the glass's ε∞, which are VASP's.", "check_against_measurements": {"summary": "This method failed its check, against internal photoemission from one group on 12 channels and photoemission from seven groups on silicon. Between channels, a change in the insulator's conduction edge over the channel's valence edge was 0.68 eV off (root mean square), where 0.5 was allowed and predicting no change gives 0.70. A change of insulator was 0.69 eV off for electrons, against 0.64, and 0.87 for holes, against 0.92. Without silica, both were about twice as far off as predicting no change. Against internal photoemission, the conduction edges of insulators other than silica lay 0.5 eV too low on silicon, on average, and 0.5 eV too high on germanium. Barriers for holes were 0.7 eV too high on average, and Al₂O₃'s and HfO₂'s on silicon 0.9 to 2.3 eV too high. Nine of the alloy channels weren't compared, SiGe among them. The channel's gap, which the barrier for electrons subtracts, is unchecked, as are the density, the permittivity and the bonds.", "properties": {}}, "caveats": ["The potential feels no long-range field, and it sets where the ions near the interface end up, and so the interface's dipole. Melting eight pairs again in r²SCAN moved their mean barriers by up to 0.7 eV, and the standard errors leave that out.", "A stack has a gap if r²SCAN gives it over 0.3 eV at its one k-point. The others are averaged in, and the mean is unsound if they are the majority.", "By our own rule, a cell is partly crystallised if its cations' strongest Bragg peak is over half a perfect crystal's. Glassy ones have 0.15 to 0.4 of it, and some lie between.", "The hybrid's gaps of these glasses can miss those of real films by about 2 eV either way. Silica's is 9.9 eV against a measured 8.9 (Afanas'ev and Stesmans, 2000)."], "this_stack": {"electron_barrier_ev": 2.678, "hole_barrier_ev": 2.586, "r2scan_gap_at_one_k_point_ev": 1.075}, "mean_of_all_stacks": {"electron_barrier_ev": null, "hole_barrier_ev": null, "percent_with_a_gap": 40.0}, "partly_crystallised": false, "strongest_bragg_peak_of_the_cations": 0.12, "mean_atom_of_the_channel_faces": {"bonds_to_insulator_anions": 2.0, "bonds_to_insulator_cations": 0.0, "bonds_along_the_face": 0.0, "share_with_under_four_bonds": 0.0}, "largest_force_left_ev_angstrom": 0.121, "quench_ps": 14.1, "structure_from_learned_potential": {"lattice_angstrom": [[11.106, 0.0, 0.0], [0.0, 11.106, 0.0], [0.0, 0.0, 31.308]], "sites_fractional": [["Si", 0.0173, 0.0153, 0.4427], ["Ge", 0.2239, 0.2291, 0.4441], ["Si", 0.0338, 0.5229, 0.4474], ["Ge", 0.2489, 0.7316, 0.4459], ["Si", 0.5284, 0.0181, 0.4416], ["Ge", 0.7285, 0.237, 0.4486], ["Si", 0.5293, 0.5363, 0.4447], ["Ge", 0.7403, 0.7416, 0.4401], ["Si", 0.1201, 0.3777, 0.4005], ["Ge", 0.3816, 0.1269, 0.4014], ["Si", 0.1264, 0.8742, 0.4017], ["Ge", 0.3869, 0.6272, 0.3983], ["Si", 0.6204, 0.3806, 0.4034], ["Ge", 0.8803, 0.1324, 0.4017], ["Si", 0.6252, 0.8801, 0.3964], ["Ge", 0.8918, 0.6238, 0.4012], ["Si", 0.0025, 0.2538, 0.3555], ["Ge", 0.2509, 0.0012, 0.3566], ["Si", 0.0061, 0.7523, 0.3555], ["Ge", 0.2501, 0.4999, 0.3561], ["Si", 0.5028, 0.2542, 0.3566], ["Ge", 0.7535, 0.0061, 0.3551], ["Si", 0.5052, 0.753, 0.3537], ["Ge", 0.7509, 0.5013, 0.3575], ["Si", 0.1223, 0.125, 0.3104], ["Ge", 0.3778, 0.375, 0.3104], ["Si", 0.1223, 0.625, 0.3104], ["Ge", 0.3778, 0.875, 0.3104], ["Si", 0.6223, 0.125, 0.3104], ["Ge", 0.8778, 0.375, 0.3104], ["Si", 0.6223, 0.625, 0.3104], ["Ge", 0.8778, 0.875, 0.3104], ["Si", 0.0027, 0.0, 0.2661], ["Ge", 0.2472, 0.25, 0.2661], ["Si", 0.0027, 0.5, 0.2661], ["Ge", 0.2472, 0.75, 0.2661], ["Si", 0.5027, 0.0, 0.2661], ["Ge", 0.7472, 0.25, 0.2661], ["Si", 0.5027, 0.5, 0.2661], ["Ge", 0.7472, 0.75, 0.2661], ["Si", 0.1223, 0.375, 0.2217], ["Ge", 0.3778, 0.125, 0.2217], ["Si", 0.1223, 0.875, 0.2217], ["Ge", 0.3778, 0.625, 0.2217], ["Si", 0.6223, 0.375, 0.2217], ["Ge", 0.8778, 0.125, 0.2217], ["Si", 0.6223, 0.875, 0.2217], ["Ge", 0.8778, 0.625, 0.2217], ["Si", 0.0027, 0.25, 0.1774], ["Ge", 0.2472, 0.0, 0.1774], ["Si", 0.0027, 0.75, 0.1774], ["Ge", 0.2472, 0.5, 0.1774], ["Si", 0.5027, 0.25, 0.1774], ["Ge", 0.7472, 0.0, 0.1774], ["Si", 0.5027, 0.75, 0.1774], ["Ge", 0.7472, 0.5, 0.1774], ["Si", 0.1223, 0.125, 0.133], ["Ge", 0.3778, 0.375, 0.133], ["Si", 0.1223, 0.625, 0.133], ["Ge", 0.3778, 0.875, 0.133], ["Si", 0.6223, 0.125, 0.133], ["Ge", 0.8778, 0.375, 0.133], ["Si", 0.6223, 0.625, 0.133], ["Ge", 0.8778, 0.875, 0.133], ["Si", 0.0003, 0.9975, 0.0887], ["Ge", 0.2538, 0.2478, 0.0899], ["Si", 0.0012, 0.503, 0.0922], ["Ge", 0.2497, 0.7508, 0.0845], ["Si", 0.4936, 0.0102, 0.0878], ["Ge", 0.7437, 0.2515, 0.0899], ["Si", 0.5065, 0.5006, 0.0854], ["Ge", 0.7457, 0.752, 0.0878], ["Si", 0.1246, 0.3772, 0.0526], ["Ge", 0.3761, 0.1397, 0.038], ["Si", 0.1175, 0.8826, 0.0405], ["Ge", 0.3918, 0.6295, 0.0377], ["Si", 0.6325, 0.3753, 0.0412], ["Ge", 0.8723, 0.1253, 0.0481], ["Si", 0.6195, 0.888, 0.0471], ["Ge", 0.8817, 0.6216, 0.0466], ["Si", 0.005, 0.2522, 0.0121], ["Ge", 0.1978, 0.0546, 0.9974], ["Si", 0.0198, 0.7228, 0.002], ["Ge", 0.2277, 0.5065, 0.0024], ["Si", 0.527, 0.2468, 0.9937], ["Ge", 0.718, 0.0362, 0.0014], ["Si", 0.5093, 0.78, 0.9977], ["Ge", 0.8057, 0.4597, 0.0004], ["O", 0.4085, 0.1224, 0.8001], ["Lu", 0.5799, 0.6018, 0.843], ["O", 0.5689, 0.4906, 0.9147], ["B", 0.8607, 0.7157, 0.8488], ["Lu", 0.9548, 0.851, 0.7551], ["N", 0.558, 0.4916, 0.768], ["O", 0.3198, 0.7499, 0.497], ["B", 0.6652, 0.0025, 0.8341], ["B", 0.8562, 0.9091, 0.5094], ["O", 0.9403, 0.9503, 0.481], ["O", 0.6269, 0.0592, 0.6586], ["B", 0.1415, 0.7998, 0.573], ["Lu", 0.7723, 0.7615, 0.9332], ["O", 0.1251, 0.0833, 0.5498], ["B", 0.1528, 0.7724, 0.6823], ["O", 0.2063, 0.5447, 0.8576], ["O", 0.5336, 0.051, 0.7266], ["O", 0.6282, 0.4195, 0.8359], ["O", 0.3842, 0.5696, 0.6514], ["O", 0.2246, 0.893, 0.5646], ["O", 0.4461, 0.741, 0.58], ["O", 0.8421, 0.5604, 0.721], ["B", 0.6602, 0.3175, 0.5307], ["B", 0.4234, 0.3046, 0.6263], ["O", 0.1273, 0.6543, 0.6705], ["O", 0.68, 0.3565, 0.5713], ["O", 0.19, 0.4467, 0.9473], ["B", 0.6324, 0.4101, 0.7932], ["Lu", 0.652, 0.6471, 0.7267], ["B", 0.2209, 0.0206, 0.5626], ["N", 0.9052, 0.4313, 0.8047], ["Lu", 0.231, 0.4671, 0.6654], ["O", 0.401, 0.8749, 0.9822], ["O", 0.8455, 0.7759, 0.8096], ["O", 0.8478, 0.61, 0.6483], ["B", 0.4692, 0.418, 0.9216], ["N", 0.9619, 0.4723, 0.4902], ["N", 0.6965, 0.9343, 0.7984], ["O", 0.3551, 0.3948, 0.78], ["Lu", 0.4142, 0.8945, 0.5389], ["N", 0.3644, 0.6126, 0.7722], ["O", 0.9535, 0.7313, 0.9556], ["N", 0.9673, 0.4406, 0.8861], ["O", 0.2497, 0.9807, 0.9446], ["O", 0.6042, 0.7443, 0.9615], ["Lu", 0.1165, 0.9234, 0.8923], ["O", 0.045, 0.8462, 0.6904], ["O", 0.6587, 0.8134, 0.6578], ["B", 0.2393, 0.3743, 0.7652], ["N", 0.8581, 0.8986, 0.6514], ["B", 0.5355, 0.0221, 0.6838], ["Lu", 0.334, 0.9875, 0.7295], ["O", 0.6684, 0.9886, 0.8766], ["N", 0.6135, 0.1356, 0.9725], ["B", 0.7495, 0.7278, 0.5291], ["Lu", 0.9799, 0.2761, 0.923], ["O", 0.1888, 0.2867, 0.8979], ["B", 0.3213, 0.5461, 0.8738], ["Lu", 0.0564, 0.1683, 0.7451], ["O", 0.8389, 0.9572, 0.5481], ["Lu", 0.7138, 0.095, 0.7535], ["N", 0.8077, 0.4008, 0.6663], ["O", 0.7614, 0.2091, 0.6985], ["O", 0.9128, 0.0411, 0.7543], ["Lu", 0.6698, 0.2412, 0.6381], ["B", 0.8376, 0.5209, 0.6792], ["O", 0.5924, 0.5832, 0.6584], ["N", 0.3312, 0.0833, 0.5681], ["O", 0.1786, 0.0707, 0.849], ["N", 0.3593, 0.4353, 0.8971], ["O", 0.4719, 0.9467, 0.4803], ["O", 0.2076, 0.7502, 0.8989], ["B", 0.9788, 0.9253, 0.6604], ["Lu", 0.7231, 0.512, 0.6072], ["O", 0.1265, 0.8788, 0.8254], ["O", 0.3774, 0.4223, 0.5519], ["B", 0.8594, 0.0122, 0.9232], ["O", 0.0775, 0.456, 0.6261], ["N", 0.3941, 0.6552, 0.8706], ["B", 0.8443, 0.358, 0.7731], ["O", 0.9338, 0.9361, 0.9027], ["Lu", 0.0096, 0.645, 0.6141], ["B", 0.7705, 0.835, 0.6765], ["B", 0.4984, 0.1443, 0.8274], ["O", 0.1706, 0.0251, 0.7732], ["O", 0.5431, 0.3232, 0.5138], ["N", 0.9233, 0.3552, 0.9829], ["B", 0.4935, 0.5068, 0.6529], ["B", 0.8289, 0.3109, 0.6999], ["Lu", 0.2322, 0.2599, 0.558], ["O", 0.1175, 0.1103, 0.4593], ["N", 0.9139, 0.3247, 0.736], ["N", 0.9248, 0.4815, 0.5735], ["B", 0.4286, 0.5022, 0.7716], ["N", 0.7824, 0.8004, 0.4967], ["O", 0.6469, 0.7174, 0.7926], ["O", 0.9696, 0.7005, 0.8655], ["B", 0.1295, 0.0792, 0.6677], ["Lu", 0.0074, 0.5157, 0.7518], ["B", 0.4473, 0.0932, 0.5869], ["B", 0.1626, 0.9934, 0.8144], ["B", 0.4557, 0.4085, 0.519], ["Lu", 0.6473, 0.1712, 0.9033], ["O", 0.4389, 0.9585, 0.6685], ["B", 0.3334, 0.7506, 0.8922], ["O", 0.849, 0.1319, 0.9147], ["O", 0.4793, 0.198, 0.6092], ["N", 0.0852, 0.1615, 0.9773], ["O", 0.7505, 0.2766, 0.5045], ["O", 0.7529, 0.6862, 0.8701], ["O", 0.6332, 0.6311, 0.4608], ["Lu", 0.4565, 0.7658, 0.6527], ["O", 0.7548, 0.5364, 0.9502], ["N", 0.5107, 0.3824, 0.6453], ["Lu", 0.0697, 0.5971, 0.9105], ["O", 0.1285, 0.6303, 0.9865], ["O", 0.1735, 0.2887, 0.7863], ["O", 0.6325, 0.11, 0.4575], ["O", 0.4829, 0.7396, 0.7218], ["N", 0.0416, 0.0298, 0.6436], ["Lu", 0.9573, 0.0958, 0.5826], ["O", 0.2614, 0.8211, 0.6849], ["O", 0.3013, 0.3196, 0.625], ["O", 0.0282, 0.8209, 0.5848], ["O", 0.472, 0.3263, 0.9519], ["N", 0.1983, 0.1273, 0.697], ["B", 0.6881, 0.4521, 0.9268], ["O", 0.7206, 0.3313, 0.7743], ["O", 0.4731, 0.1925, 0.8673], ["Lu", 0.2184, 0.7037, 0.8098], ["O", 0.0681, 0.6881, 0.7688], ["O", 0.1427, 0.6144, 0.4618], ["Lu", 0.7104, 0.9605, 0.6069], ["B", 0.0115, 0.3992, 0.5948], ["O", 0.7844, 0.1356, 0.6017], ["B", 0.9386, 0.475, 0.5303], ["O", 0.2598, 0.289, 0.4936], ["O", 0.3889, 0.8556, 0.9066], ["O", 0.6242, 0.1261, 0.8197], ["O", 0.3397, 0.8263, 0.7711], ["Lu", 0.3427, 0.6184, 0.5453], ["B", 0.7223, 0.812, 0.7999], ["B", 0.9322, 0.4364, 0.8463], ["O", 0.1866, 0.4353, 0.7315], ["O", 0.0393, 0.2856, 0.5818], ["O", 0.7899, 0.9556, 0.9559], ["O", 0.454, 0.5059, 0.49], ["B", 0.2453, 0.3813, 0.9149], ["O", 0.7884, 0.8032, 0.7193], ["O", 0.1815, 0.6813, 0.5743], ["Lu", 0.2902, 0.2336, 0.8404], ["B", 0.3493, 0.9049, 0.9445], ["B", 0.3996, 0.7269, 0.7544], ["O", 0.7261, 0.3428, 0.9181], ["O", 0.7236, 0.6651, 0.5608], ["O", 0.533, 0.0072, 0.5788]]}, "structure_after_r2scan": {"lattice_angstrom": [[11.106, 0.0, 0.0], [0.0, 11.106, 0.0], [0.0, 0.0, 31.308]], "sites_fractional": [["Si", 0.0112, 0.0071, 0.4429], ["Ge", 0.2165, 0.2224, 0.4445], ["Si", 0.0241, 0.5178, 0.4446], ["Ge", 0.2436, 0.721, 0.4463], ["Si", 0.5219, 0.0097, 0.4396], ["Ge", 0.7255, 0.2245, 0.4445], ["Si", 0.5271, 0.5266, 0.4427], ["Ge", 0.7358, 0.7348, 0.4378], ["Si", 0.1166, 0.3712, 0.4005], ["Ge", 0.3755, 0.1242, 0.4016], ["Si", 0.1245, 0.8681, 0.4027], ["Ge", 0.3825, 0.622, 0.3982], ["Si", 0.6196, 0.3725, 0.4019], ["Ge", 0.8782, 0.1242, 0.4003], ["Si", 0.6213, 0.8743, 0.3953], ["Ge", 0.8874, 0.6226, 0.3989], ["Si", 0.9996, 0.2498, 0.3548], ["Ge", 0.2473, 0.9972, 0.3565], ["Si", 0.0046, 0.7512, 0.3547], ["Ge", 0.2463, 0.4949, 0.3557], ["Si", 0.4983, 0.25, 0.3559], ["Ge", 0.75, 0.0009, 0.3541], ["Si", 0.501, 0.7485, 0.3531], ["Ge", 0.7478, 0.4978, 0.3563], ["Si", 0.1223, 0.125, 0.3104], ["Ge", 0.3778, 0.375, 0.3104], ["Si", 0.1223, 0.625, 0.3104], ["Ge", 0.3778, 0.875, 0.3104], ["Si", 0.6223, 0.125, 0.3104], ["Ge", 0.8778, 0.375, 0.3104], ["Si", 0.6223, 0.625, 0.3104], ["Ge", 0.8778, 0.875, 0.3104], ["Si", 0.0027, 0.0, 0.2661], ["Ge", 0.2472, 0.25, 0.2661], ["Si", 0.0027, 0.5, 0.2661], ["Ge", 0.2472, 0.75, 0.2661], ["Si", 0.5027, 0.0, 0.2661], ["Ge", 0.7472, 0.25, 0.2661], ["Si", 0.5027, 0.5, 0.2661], ["Ge", 0.7472, 0.75, 0.2661], ["Si", 0.1223, 0.375, 0.2217], ["Ge", 0.3778, 0.125, 0.2217], ["Si", 0.1223, 0.875, 0.2217], ["Ge", 0.3778, 0.625, 0.2217], ["Si", 0.6223, 0.375, 0.2217], ["Ge", 0.8778, 0.125, 0.2217], ["Si", 0.6223, 0.875, 0.2217], ["Ge", 0.8778, 0.625, 0.2217], ["Si", 0.0027, 0.25, 0.1774], ["Ge", 0.2472, 0.0, 0.1774], ["Si", 0.0027, 0.75, 0.1774], ["Ge", 0.2472, 0.5, 0.1774], ["Si", 0.5027, 0.25, 0.1774], ["Ge", 0.7472, 0.0, 0.1774], ["Si", 0.5027, 0.75, 0.1774], ["Ge", 0.7472, 0.5, 0.1774], ["Si", 0.1223, 0.125, 0.133], ["Ge", 0.3778, 0.375, 0.133], ["Si", 0.1223, 0.625, 0.133], ["Ge", 0.3778, 0.875, 0.133], ["Si", 0.6223, 0.125, 0.133], ["Ge", 0.8778, 0.375, 0.133], ["Si", 0.6223, 0.625, 0.133], ["Ge", 0.8778, 0.875, 0.133], ["Si", 0.9992, 0.9963, 0.089], ["Ge", 0.2539, 0.2473, 0.0895], ["Si", 0.001, 0.5042, 0.0912], ["Ge", 0.2506, 0.7494, 0.0848], ["Si", 0.4913, 0.0104, 0.0872], ["Ge", 0.7444, 0.2499, 0.0899], ["Si", 0.505, 0.5014, 0.0855], ["Ge", 0.7458, 0.7517, 0.0879], ["Si", 0.1215, 0.3727, 0.052], ["Ge", 0.37, 0.1369, 0.0351], ["Si", 0.1195, 0.8811, 0.0413], ["Ge", 0.389, 0.6274, 0.0362], ["Si", 0.6316, 0.3758, 0.0416], ["Ge", 0.8715, 0.1218, 0.0474], ["Si", 0.6158, 0.8842, 0.0474], ["Ge", 0.8834, 0.6271, 0.0442], ["Si", 0.0027, 0.2491, 0.0107], ["Ge", 0.1873, 0.0486, 0.9944], ["Si", 0.0267, 0.7271, 0.0001], ["Ge", 0.2232, 0.5015, 0.0019], ["Si", 0.5293, 0.2436, 0.9947], ["Ge", 0.715, 0.0289, 0.0022], ["Si", 0.5058, 0.7792, 0.9966], ["Ge", 0.8066, 0.4594, 0.0015], ["O", 0.417, 0.1049, 0.7981], ["Lu", 0.5804, 0.5928, 0.8384], ["O", 0.5846, 0.4838, 0.913], ["B", 0.8582, 0.7052, 0.8503], ["Lu", 0.9696, 0.8355, 0.7599], ["N", 0.5707, 0.4852, 0.7658], ["O", 0.3168, 0.7326, 0.4975], ["B", 0.6604, 0.9999, 0.8367], ["B", 0.8555, 0.8883, 0.5095], ["O", 0.9317, 0.9436, 0.4809], ["O", 0.6213, 0.0406, 0.6555], ["B", 0.153, 0.777, 0.5773], ["Lu", 0.7735, 0.7482, 0.9335], ["O", 0.1344, 0.0538, 0.5513], ["B", 0.148, 0.7305, 0.6801], ["O", 0.2157, 0.5283, 0.8576], ["O", 0.5581, 0.041, 0.7281], ["O", 0.6414, 0.4111, 0.8331], ["O", 0.386, 0.5436, 0.6494], ["O", 0.2385, 0.8681, 0.5692], ["O", 0.4551, 0.7199, 0.5786], ["O", 0.8403, 0.5433, 0.7161], ["B", 0.668, 0.299, 0.5264], ["B", 0.4413, 0.2884, 0.6198], ["O", 0.1077, 0.6098, 0.6755], ["O", 0.6914, 0.3317, 0.5671], ["O", 0.198, 0.4334, 0.9477], ["B", 0.6457, 0.4024, 0.7902], ["Lu", 0.6615, 0.6461, 0.7237], ["B", 0.2329, 0.995, 0.5643], ["N", 0.9222, 0.4244, 0.7982], ["Lu", 0.2364, 0.437, 0.6627], ["O", 0.3963, 0.8713, 0.9808], ["O", 0.8483, 0.7633, 0.811], ["O", 0.8451, 0.5852, 0.6425], ["B", 0.4829, 0.4158, 0.9214], ["N", 0.9416, 0.4646, 0.4846], ["N", 0.7051, 0.9308, 0.8034], ["O", 0.3737, 0.3807, 0.7728], ["Lu", 0.4215, 0.8736, 0.5373], ["N", 0.3729, 0.5995, 0.774], ["O", 0.9702, 0.7618, 0.9535], ["N", 0.977, 0.4196, 0.8804], ["O", 0.227, 0.9564, 0.9448], ["O", 0.6015, 0.7376, 0.9616], ["Lu", 0.0657, 0.8731, 0.8949], ["O", 0.055, 0.8155, 0.6932], ["O", 0.6733, 0.7972, 0.6629], ["B", 0.2547, 0.3593, 0.7643], ["N", 0.873, 0.8854, 0.6539], ["B", 0.5434, 0.0044, 0.6861], ["Lu", 0.3618, 0.9945, 0.7421], ["O", 0.6413, 0.9896, 0.8787], ["N", 0.6154, 0.1327, 0.9743], ["B", 0.7493, 0.7022, 0.5252], ["Lu", 0.9485, 0.2655, 0.9219], ["O", 0.2157, 0.2742, 0.8974], ["B", 0.3306, 0.5382, 0.8743], ["Lu", 0.0697, 0.1605, 0.7483], ["O", 0.8454, 0.921, 0.5504], ["Lu", 0.734, 0.0892, 0.7567], ["N", 0.8121, 0.3773, 0.6631], ["O", 0.7723, 0.1844, 0.6965], ["O", 0.9325, 0.0296, 0.7582], ["Lu", 0.6835, 0.2171, 0.635], ["B", 0.8358, 0.4994, 0.6749], ["O", 0.593, 0.5715, 0.6567], ["N", 0.3421, 0.0612, 0.5666], ["O", 0.1412, 0.0361, 0.8621], ["N", 0.3717, 0.4379, 0.9008], ["O", 0.4652, 0.9355, 0.4778], ["O", 0.2039, 0.7335, 0.8945], ["B", 0.9951, 0.9012, 0.664], ["Lu", 0.712, 0.4873, 0.6052], ["O", 0.1006, 0.8623, 0.8217], ["O", 0.3855, 0.4014, 0.5501], ["B", 0.8249, 0.9932, 0.9184], ["O", 0.09, 0.427, 0.6204], ["N", 0.3977, 0.6498, 0.8692], ["B", 0.8579, 0.3489, 0.7685], ["O", 0.8768, 0.9067, 0.894], ["Lu", 0.0112, 0.6123, 0.6107], ["B", 0.7864, 0.8244, 0.68], ["B", 0.5025, 0.141, 0.8261], ["O", 0.1879, 0.0383, 0.789], ["O", 0.551, 0.3105, 0.5095], ["N", 0.9191, 0.3531, 0.9827], ["B", 0.4998, 0.4907, 0.6492], ["B", 0.837, 0.2889, 0.6969], ["Lu", 0.2348, 0.2347, 0.5587], ["O", 0.1102, 0.1033, 0.4594], ["N", 0.9251, 0.3078, 0.7317], ["N", 0.9361, 0.4533, 0.569], ["B", 0.4407, 0.49, 0.7689], ["N", 0.7818, 0.7827, 0.4947], ["O", 0.6482, 0.7177, 0.791], ["O", 0.9666, 0.6915, 0.87], ["B", 0.1512, 0.0489, 0.6744], ["Lu", 0.0192, 0.5082, 0.7407], ["B", 0.4612, 0.0742, 0.5828], ["B", 0.1419, 0.9783, 0.823], ["B", 0.4617, 0.392, 0.5166], ["Lu", 0.6321, 0.1731, 0.9045], ["O", 0.4417, 0.9378, 0.6777], ["B", 0.3309, 0.7418, 0.8902], ["O", 0.83, 0.1142, 0.9113], ["O", 0.4965, 0.1827, 0.6022], ["N", 0.0744, 0.1556, 0.9748], ["O", 0.7566, 0.2597, 0.4993], ["O", 0.7504, 0.6731, 0.8699], ["O", 0.6299, 0.6227, 0.4584], ["Lu", 0.4453, 0.7473, 0.6531], ["O", 0.7673, 0.5324, 0.9487], ["N", 0.5289, 0.3719, 0.6359], ["Lu", 0.0802, 0.5688, 0.9071], ["O", 0.1202, 0.62, 0.9829], ["O", 0.1901, 0.2815, 0.7895], ["O", 0.6279, 0.1, 0.455], ["O", 0.4814, 0.7187, 0.7203], ["N", 0.0653, 0.0027, 0.6487], ["Lu", 0.9705, 0.0504, 0.5875], ["O", 0.257, 0.7657, 0.6695], ["O", 0.3182, 0.295, 0.6233], ["O", 0.0394, 0.7997, 0.5888], ["O", 0.4906, 0.3164, 0.9492], ["N", 0.2159, 0.0991, 0.7048], ["B", 0.7027, 0.4471, 0.9247], ["O", 0.7338, 0.3219, 0.7712], ["O", 0.4643, 0.1874, 0.8643], ["Lu", 0.2237, 0.6885, 0.8104], ["O", 0.074, 0.666, 0.7701], ["O", 0.1336, 0.6069, 0.4607], ["Lu", 0.7156, 0.9344, 0.6088], ["B", 0.018, 0.3684, 0.5904], ["O", 0.797, 0.1056, 0.6015], ["B", 0.9367, 0.4544, 0.5258], ["O", 0.2546, 0.2763, 0.4947], ["O", 0.3793, 0.8471, 0.9063], ["O", 0.6277, 0.1258, 0.8199], ["O", 0.3371, 0.8126, 0.7681], ["Lu", 0.3479, 0.5981, 0.5454], ["B", 0.7261, 0.8072, 0.8016], ["B", 0.9451, 0.4222, 0.8401], ["O", 0.1952, 0.4078, 0.729], ["O", 0.041, 0.2516, 0.5807], ["O", 0.7759, 0.9442, 0.9565], ["O", 0.4545, 0.4916, 0.488], ["B", 0.2626, 0.3704, 0.9154], ["O", 0.8039, 0.7952, 0.7231], ["O", 0.1887, 0.6571, 0.5762], ["Lu", 0.2709, 0.1789, 0.8412], ["B", 0.3343, 0.8932, 0.9438], ["B", 0.4011, 0.711, 0.7535], ["O", 0.7428, 0.3364, 0.9165], ["O", 0.7246, 0.6346, 0.5558], ["O", 0.5451, 0.9855, 0.5752]]}, "definitions": "The barrier for holes is the channel's valence edge less the insulator's, and that for electrons is the insulator's conduction edge less the channel's. By our own rule, the glass's valence edge passes over one filled level for every 20 anions, which in oxides usually puts it 0.2 to 0.7 eV under the highest, and with nitrogen can put it further. Its conduction edge passes over up to as many empty levels that are spread over fewer than ten atoms.", "notes_on_the_results": {"why_null": "Most of this design's stacks have no gap, so charge can cross their interfaces and pin the line-up. The mean barriers are left null, as are those of each stack with no gap."}, "run_times": ["r²SCAN and HSE06 on the channel's crystal in our DFT code (8 atoms): 40 s on 16 vCPUs (AMD EPYC).", "melt, quench and vibrations of the glass with PET-MAD, 6 runs (118 atoms): 3,430 to 3,648 s each on 4 vCPUs (AMD EPYC).", "r²SCAN relaxation of the glass in our DFT code, 6 runs (118 atoms): 251 to 971 s each on 16 vCPUs (AMD EPYC, Intel Xeon).", "levels of the glass in our DFT code, once with HSE06 and twice with dielectric-dependent PBE0, 6 runs (118 atoms): 311 to 1,486 s each on 16 vCPUs (AMD EPYC, Intel Xeon).", "melt and quench of the insulator on the channel with PET-MAD, 10 runs (244 atoms): 1,081 to 1,973 s each on 16 vCPUs (AMD EPYC, Intel Xeon).", "r²SCAN relaxation of the stack in our DFT code, 10 runs (244 atoms): 252 to 911 s each on 16 vCPUs (AMD EPYC, Intel Xeon)."]}